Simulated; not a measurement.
{"formula": "TlLaHgTe3", "space_group": "Cmcm", "property": "orbital make-up of the electronic states", "method": {"name": "r²SCAN+rVV10, with Löwdin's projections of the states", "program": "our DFT code", "known_error": "In our tests on 61 crystals, our DFT code and VASP agreed within 0.05 eV on a centre and 1 point on a share nine times in ten, but another choice of orbitals often changes a share by 10 to 60% of itself, and typically moves a centre by 0.1 eV, or by 0.3 for an early metal's d and 0.7 for a metal's p."}, "notes": ["Our DFT code projects the states on free atoms' orbitals, made orthogonal by Löwdin's method, and our own script averages over energy, so counts and shares are approximate.", "A shell's centre is the mean energy of the middle 80% of its filled states, over all its element's atoms, and its marks are the means around their 10% and 90% points. Its count includes its share of the bonds, so a formally empty shell has one too.", "Energies are from the valence-band top, and states are counted down to −12 eV, or −17 for Tl 6s, Tl 6p, La 5d, Hg 5d, Te 5s and Te 5p. A shell may have gaps between its marks, so its centre is a mean and needn't be a level. Weight in a distant band can pull a mark far out, and the centre too.", "The shares of the highest filled and the lowest empty state are means over any states that are degenerate with them. Those within 0.3 eV can differ, since a flatter band nearby can outweigh that state.", "The rest of the states lies in shells that aren't named, such as most elements' outer s, or in no orbital, as between the atoms. Most metals' empty p shells aren't projected on, so their neighbours' counts and shares take in part of that weight.", "The d shell of La is wide enough to take in part of the neighbours' states, so its weight in the filled states can be too high.", "The f shell of La is empty in the free atom, so its count is mixed in from other states, and its weight in the filled states depends much on the projection.", "r²SCAN puts the empty f levels of La too low, so their share of the lowest empty states can be too high.", "These states are calculated without spin–orbit coupling, which would split Hg 5d, Te 5p and Tl 6p.", "The remaining notes are on the crystal's structure and ground state.", "The gap in r²SCAN+rVV10 is typically 20 to 30% too narrow, by our tests.", "With spin–orbit coupling a gap in r²SCAN+rVV10 is usually too narrow, so it needn't be nearer the real one than the gap without."], "structure": {"cell": {"a": 4.558, "b": 15.131, "c": 11.937}, "sites": [["Tl", "4c", 0, 0.2411, 0.25], ["La", "4a", 0, 0, 0], ["Hg", "4c", 0, 0.5348, 0.25], ["Te", "4c", 0, 0.915, 0.25], ["Te", "8f", 0, 0.356, 0.5591]], "relaxed_in": "r²SCAN+rVV10", "starting_structure": "a calculated one from the Open Quantum Materials Database"}, "values": {"filled_shells": {"Tl 6s": {"electrons_per_atom": 1.9, "centre_eV": -4.63, "lower_mark_eV": -5.9, "upper_mark_eV": -1.1}, "Tl 6p": {"electrons_per_atom": 1.1, "centre_eV": null, "lower_mark_eV": null, "upper_mark_eV": -1.0}, "La 5d": {"electrons_per_atom": 1.9, "centre_eV": null, "lower_mark_eV": null, "upper_mark_eV": -0.8}, "La 4f": {"electrons_per_atom": 0.2, "centre_eV": -0.9, "lower_mark_eV": -3.6, "upper_mark_eV": -0.3}, "Hg 5d": {"electrons_per_atom": 9.9, "centre_eV": -6.93, "lower_mark_eV": -7.2, "upper_mark_eV": -6.5}, "Te 5s": {"electrons_per_atom": 1.8, "centre_eV": -10.42, "lower_mark_eV": -11.1, "upper_mark_eV": -7.5}, "Te 5p": {"electrons_per_atom": 4.6, "centre_eV": -1.67, "lower_mark_eV": -4.3, "upper_mark_eV": -0.5}}, "shares_within_0.3_eV_of_the_valence_band_top_percent": {"Te 5p": 80, "Tl 6s": 6, "La 4f": 5, "La 5d": 3, "Hg 5d": 2, "Tl 6p": 1, "the rest": 2}, "shares_within_0.3_eV_of_the_conduction_band_bottom_percent": {"Te 5p": 27, "Tl 6p": 26, "La 5d": 9, "La 4f": 3, "Te 5s": 2, "Tl 6s": 1, "the rest": 30}, "shares_of_the_highest_filled_state_percent": {"Te 5p": 80, "Tl 6s": 9, "La 4f": 5, "Hg 5d": 1, "La 5d": 1, "Te 5s": 1, "the rest": 2}, "shares_of_the_lowest_empty_state_percent": {"Te 5p": 23, "Tl 6p": 23, "Te 5s": 6, "La 4f": 4, "Tl 6s": 2, "La 5d": 2, "the rest": 39}}, "ground_state": {"method": "r²SCAN+rVV10", "program": "our DFT code", "energy_above_hull_meV_per_atom": 5, "magnetic_order": "none"}, "notes_on_the_results": {"notes": ["Part of Tl 6p lies far down, among the s bands, which pull its lower mark down to −10.6 eV, and can pull its centre too, which comes out at −3.67 eV, so neither is given as a value.", "Part of La 5d lies far down, among the s bands, which pull its lower mark down to −9.1 eV, and can pull its centre too, which comes out at −2.49 eV, so neither is given as a value."]}, "run_times": {"this_property": ["Our DFT code, r²SCAN+rVV10 single point with density of states (12 atoms, 108 k-points, 845-point k-mesh for the density of states): 46 s on 16 vCPUs (Intel Xeon)."]}}